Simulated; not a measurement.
{"formula": "BaLa2PdO5", "space_group": "P4/mbm", "property": "Raman spectrum", "method": {"name": "harmonic modes at Γ, from force constants, Born charges and Raman tensors by perturbation theory in r²SCAN, with Placzek's formula for a powder's areas at 532 nm and 300 K, off resonance", "program": "The DFT code, with our own scripts for the modes, their symmetries and their areas", "known_error": "In our tests on 40 insulators, half of 110 measured Raman lines were met within 1.4%, and nine in ten within 7%; the line of largest area was the one that is measured strongest in 8 of 10 crystals (whose spectra we took from memory), and no efficiency was set against a measured one."}, "notes": ["Strongest means of largest area. Widths aren't calculated, and a narrow line may stand taller.", "Only a few kinds of bond are examined in naming a mode's motion, so it may also stretch others.", "The remaining notes are on the crystal's structure and ground state.", "In our tests on compounds of Rh, Ir, Pd, Pt or Au with oxygen or a halogen, the gap in r²SCAN was typically 30 to 50% narrower than HSE06's, which may itself be too wide."], "caution": "Some of these results are doubtful; see the notes after them.", "values": {"lines_allowed_by_symmetry": 12, "strongest_line_cm-1": 167, "strongest_line_percent_of_area": 35, "strongest_line_efficiency_1e-9_per_cm_per_sr": 220, "total_efficiency_1e-9_per_cm_per_sr": 630, "lines": [{"frequency_cm-1": 74, "symmetry": "B1g", "area_percent_of_strongest": 2, "kinetic_energy_and_motion": "La 100%"}, {"frequency_cm-1": 113, "symmetry": "Eg", "area_percent_of_strongest": 5, "kinetic_energy_and_motion": "La 87%"}, {"frequency_cm-1": 149, "symmetry": "A1g", "area_percent_of_strongest": 8, "kinetic_energy_and_motion": "La 100%"}, {"frequency_cm-1": 167, "symmetry": "Eg", "area_percent_of_strongest": 100, "kinetic_energy_and_motion": "O 88%; turns PdO₄ groups"}, {"frequency_cm-1": 202, "symmetry": "B1g", "area_percent_of_strongest": 5, "kinetic_energy_and_motion": "O 100%; turns PdO₄ groups"}, {"frequency_cm-1": 217, "symmetry": "Eg", "area_percent_of_strongest": "<1", "kinetic_energy_and_motion": "O 100%; turns PdO₄ groups"}, {"frequency_cm-1": 232, "symmetry": "B2g", "area_percent_of_strongest": 7, "kinetic_energy_and_motion": "La 98%"}, {"frequency_cm-1": 350, "symmetry": "A1g", "area_percent_of_strongest": 14, "kinetic_energy_and_motion": "O 100%; bends PdO₄ groups"}, {"frequency_cm-1": 363, "symmetry": "B2g", "area_percent_of_strongest": 4, "kinetic_energy_and_motion": "O 100%; bends PdO₄ groups"}, {"frequency_cm-1": 574, "symmetry": "Eg", "area_percent_of_strongest": 47, "kinetic_energy_and_motion": "O 100%; stretches Pd–O antisymmetrically"}, {"frequency_cm-1": 650, "symmetry": "A1g", "area_percent_of_strongest": 60, "kinetic_energy_and_motion": "O 100%; stretches Pd–O symmetrically"}, {"frequency_cm-1": 662, "symmetry": "B2g", "area_percent_of_strongest": 35, "kinetic_energy_and_motion": "O 99%; stretches Pd–O symmetrically"}], "optical_modes_by_where_symmetry_allows_them": {"Raman": "3A1g + 2B1g + 3B2g + 4Eg", "infrared": "5A2u + 10Eu", "neither Raman nor infrared": "3A1u + 2A2g + 4B1u + B2u"}, "mean_electronic_permittivity": 5.24}, "structure": {"cell": {"a": 6.886, "c": 5.939}, "sites": [["Ba", "2a", 0, 0, 0], ["La", "4h", 0.1747, 0.6747, 0.5], ["Pd", "2d", 0, 0.5, 0], ["O", "2b", 0, 0, 0.5], ["O", "8k", 0.3581, 0.8581, 0.2448]], "relaxed_in": "r²SCAN", "starting_structure": "a calculated one from the Open Quantum Materials Database"}, "ground_state": {"method": "r²SCAN", "program": "dft", "energy_above_hull_meV_per_atom": 0, "magnetic_order": "none"}, "notes_on_the_results": {"notes": ["For the three strongest lines, the sites with at least 15% of the kinetic energy are: O2 (88%) in the Eg line at 167 cm⁻¹; O2 (100%) in the A1g line at 650 cm⁻¹; O2 (100%) in the Eg line at 574 cm⁻¹. An element's sites are numbered in the structure's order.", "With a least direct gap of only 2.82 eV in r²SCAN, the Raman strengths are rough, and in our test a gap of 1.2 eV gave ZnO the wrong strongest line. They grow fast as a gap narrows, so any error in the gap shows in them, and a laser of 2.33 eV that is near the real gap, or above it, gives other strengths, by resonance.", "A separate calculation of its harmonic spectrum, by frozen waves, found no imaginary mode at its own wavevectors."]}, "run_times": {"this_property": ["r²SCAN DFPT Γ-point phonons, permittivity and Born charges with their ground state (18 atoms, 48 k-points, further k-points of its own for the field's response): 34 s on 16 vCPUs (AMD EPYC).", "r²SCAN DFPT Raman tensors and χ⁽²⁾ with their ground state (18 atoms, 4×4×4 k-mesh, further k-points of its own for the field's response): 56 s on 16 vCPUs (Intel Xeon).", "Together these used 24 vCPU-minutes."]}}